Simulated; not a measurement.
{"formula": "V3SeCl7", "space_group": "Cm", "property": "magnetic ground state among collinear orders", "method": {"name": "r²SCAN+U+rVV10 (U = 1 eV on V)", "program": "dft", "known_error": "On oxides and halides with a U in our tests, it told rightly whether a magnet has a net moment or is an antiferromagnet in 158 of 184, missed measured ordered moments by 0.3 μB on average, and gave an order to 10 of 11 that really have none. Its competing phases and elements may have used any of our builds. Put on one zero, their energies agreed within 0.13 meV per atom in nine of ten, but about one magnetic run in fifty ended in another state."}, "notes": ["The moments are spins alone, and a site's is that within a sphere whose radius is about 0.4 of its atom's shortest bond.", "A label such as V2 counts that element's sites, in the structure's order.", "In our tests on five chlorides and bromides, the gap in r²SCAN with a U was up to 1.5 eV too narrow.", "With a U, an order of the d orbitals can distort a crystal far more than it really does."], "caution": "Some of these results are doubtful; see the notes after them.", "values": {"magnetic_order": "antiferromagnetic", "kind_of_order_is_decided_in_this_method": true, "net_moment_μB_per_formula_unit": 0.0, "site_moments_μB": {"V2": [1.76, -1.76], "V1": [1.72, -1.72], "Se": [0.07, -0.07]}, "list_of_orders": [{"order": "spins opposed in none of the V–V pairs at 3.44 Å, 2/3 at 3.60 Å and none at 5.83 Å", "energy_meV_per_magnetic_atom": -0.6}, {"order": "spins opposed in none of the V–V pairs at 3.44 Å, 2/3 at 3.60 Å and all at 5.83 Å", "energy_meV_per_magnetic_atom": -0.5}, {"order": "parallel spins", "energy_meV_per_magnetic_atom": 0}, {"order": "spins opposed in none of the V–V pairs at 3.44 Å, none at 3.60 Å and all at 5.83 Å", "energy_meV_per_magnetic_atom": 0.5}, {"order": "the ground state's order (spins opposed in 2/3 of the V–V pairs at 3.44 Å, none at 3.60 Å and none at 5.83 Å)", "energy_meV_per_magnetic_atom": 2.5}]}, "structure": {"cell": {"a": 12.26, "b": 6.966, "c": 5.841, "beta": 90.58}, "sites": [["V", "2a", 0, 0, 0], ["V", "4b", 0.2449, 0.2412, 0.9955], ["Se", "2a", 0.1635, 0, 0.737], ["Cl", "2a", 0.324, 0, 0.2339], ["Cl", "2a", 0.6675, 0, 0.7797], ["Cl", "2a", 0.8299, 0, 0.2408], ["Cl", "4b", 0.0829, 0.2408, 0.2287], ["Cl", "4b", 0.411, 0.2591, 0.7809]], "relaxed_in": "r²SCAN+U+rVV10 (U = 1 eV on V)", "starting_structure": "a calculated one, made by putting other elements into a structure from the Materials Project or the Crystallography Open Database and relaxing it with the learned potential PET-OMat"}, "ground_state": {"method": "r²SCAN+U+rVV10", "program": "dft", "energy_above_hull_meV_per_atom": 63}, "notes_on_the_results": {"notes": ["By their coarse meshes of k-points, the list's energies can be several meV off.", "The crystal's relaxation began in space group P3m1 with 11 atoms in the primitive cell, and didn't keep that symmetry.", "Spins are parallel out to 3.36 Å, and opposed in all of the V1–V2 pairs at 3.44 Å and in none of the V2–V2 pairs at 3.61 Å. The spins form (100) layers 3.1 Å apart, two up and two down.", "This is the lowest state found from 16 collinear starts. The list's distances and energies, per V, are from rougher runs with fewer k-points, on the structure relaxed from parallel spins. With the two compared states relaxed and with the full k-points, this state lies 3.3 meV per V below parallel spins. The order that is lowest in the list ends 2.2 meV per V above this one. The list leaves out further states, from +1.1 up.", "The electrons with a U may settle in several states, and this is the lowest that a search found in this cell. The orbitals with a U have less symmetry than the starting structure, and the atoms were free to follow."]}}